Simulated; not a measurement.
{"formula": "NiIr4Ga5", "space_group": "P4/mmm", "property": "Bader charges", "method": {"name": "r²SCAN, with Bader's analysis of the density", "program": "our DFT code", "known_error": "In our tests on over 100 crystals, our DFT code's and VASP's mean charges of an element differed by 0.01 e in the median, and by about 0.3 e at most, in perchlorates, where our DFT code's match a calculation with all the electrons."}, "notes": ["Sites are numbered by element in the order of the structure's list, and are given only where an element's atoms differ by 0.05 e or more.", "A Bader charge is not an oxidation state: in a salt it's usually smaller, and in an alloy it also counts how the atoms share the space.", "Our own script averages the atoms' charges, and gives any maximum of the density on a bond between two like atoms of a non-metal or metalloid to those atoms.", "Electrons between the atoms, as in an electride, count as an atom's unless the density has a maximum there.", "The values leave out spin–orbit coupling."], "structure": {"cell": {"a": 2.987, "c": 15.108}, "sites": [["Ni", "1a", 0, 0, 0], ["Ir", "2g", 0, 0, 0.1945], ["Ir", "2g", 0, 0, 0.3986], ["Ga", "1d", 0.5, 0.5, 0.5], ["Ga", "2h", 0.5, 0.5, 0.0896], ["Ga", "2h", 0.5, 0.5, 0.2953]], "relaxed_in": "r²SCAN", "starting_structure": "a calculated one from the Alexandria database"}, "values": {"mean_charges_e": {"Ni": -0.29, "Ir": -0.9, "Ga": 0.78}, "charges_of_unlike_sites_e": {"Ga1": 0.89, "Ga2": 0.61, "Ga3": 0.89}, "mean_basin_volumes_Å3": {"Ni": 12.0, "Ir": 18.0, "Ga": 10.2}}, "ground_state": {"method": "r²SCAN", "program": "our DFT code", "energy_above_hull_meV_per_atom": 26, "magnetic_order": "none"}, "run_times": {"this_property": ["Our DFT code, r²SCAN single point with Bader charges (10 atoms, 676 k-points): 34 s on 4 vCPUs (AMD EPYC)."]}}